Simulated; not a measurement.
{"formula": "Tl2AgZnF6", "space_group": "I4/mmm", "property": "effective masses", "method": {"name": "r²SCAN without spin–orbit coupling or phonons, as the bare bands' conductivity masses, averaged over each edge's carriers at 300 K", "program": "The DFT code and BoltzTraP2 26.3.1", "known_error": "We have no test on magnets, whose masses depend strongly on the functional."}, "notes": ["A carrier's mass is the harmonic mean over directions.", "The distance to the next band is the least at one k-point, among the states within 0.1 eV of the edge.", "The masses are averaged over magnetic domains.", "The moments are held in their order, which a real crystal may have lost at 300 K. Another order, even of nearly the same energy, can halve or double a heavy mass.", "Values are capped at 50 mₑ. A heavier mass is only rough, and the interpolation's noise can make it far too light.", "The remaining notes are on the crystal's structure and ground state.", "r²SCAN can choose the wrong magnetic order, or give one to a crystal that really has none."], "caution": "Some of these results are doubtful; see the notes after them.", "structure": {"cell": {"a": 5.886, "c": 8.925}, "sites": [["Tl", "4d", 0, 0.5, 0.25], ["Ag", "2a", 0, 0, 0], ["Zn", "2b", 0, 0, 0.5], ["F", "4e", 0, 0, 0.2808], ["F", "8h", 0.2541, 0.2541, 0]], "relaxed_in": "r²SCAN", "starting_structure": "a calculated one from the Alexandria database"}, "values": {"electron_mass_mₑ": 2.4, "electron_masses_by_direction_mₑ": {"in the ab plane": 1.6, "along c": "over 50"}, "electron_density_of_states_mass_mₑ": 5.6, "effective_density_of_conduction_states_at_300_K_per_cm3": 3.3e+20, "distance_to_the_next_conduction_band_of_its_spin_eV": 3.92, "hole_mass_mₑ": 1.3, "hole_masses_by_direction_mₑ": {"in the ab plane": 1.7, "along c": 0.9}, "hole_density_of_states_mass_mₑ": 1.5, "effective_density_of_valence_states_at_300_K_per_cm3": 4.6e+19, "distance_to_the_next_valence_band_of_its_spin_eV": 0.08}, "ground_state": {"method": "r²SCAN", "program": "dft", "energy_above_hull_meV_per_atom": 48, "magnetic_order": "antiferromagnetic"}, "notes_on_the_results": {"notes": ["Electrons: 1.58 mₑ in the ab plane and 290 along c, with a harmonic mean of 2.36. Their density-of-states mass, with all bands and valleys, is 5.62 mₑ. At the edge's own wavevector, the next band of its spin lies 4.59 eV higher. Among the states within 0.1 eV of the edge, that vertical distance falls to about 3.92 eV.", "The gap of these bands, 0.54 eV, is well under HSE06's, 2.12, so their edges may be other states than the real ones, or have other shapes.", "The magnetic cell is twice as large as the crystal's primitive cell. That folds the bands, so the next band can be the same one, brought from another wavevector.", "The remaining notes are on the crystal's structure and ground state.", "Without a U, the gap in r²SCAN of a compound with moments on an open d shell can be several times too narrow."]}, "run_times": {"this_property": ["r²SCAN single point with band energies, 6 runs (20 atoms, 216 k-points, spin-polarised): from 19 s (bands at 1 k-point) to 52 s (bands at 258 k-points) on 16 vCPUs, summing to 3.4 min.", "BoltzTraP2, band interpolation and Boltzmann transport (20 atoms, 6 bands, 511 irreducible k-points): 3 s on 4 vCPUs (AMD EPYC).", "Together these used 54 vCPU-minutes."]}}